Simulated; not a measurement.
{"formula": "LaP", "space_group": "Fm-3m", "property": "Seebeck coefficient against doping and temperature", "of": {"carriers": "holes"}, "method": {"name": "Boltzmann equation at a constant relaxation time, on HSE06's bands with spin–orbit coupling, as our own script fitted them to its levels and r²SCAN's", "program": "The DFT code and BoltzTraP2 26.3.1", "known_error": "In our tests on five undoped semimetals at 300 K, it had the wrong sign in two, and missed the measured coefficients by 8 to 79 μV/K, while it gave another, Fe₂VAl, a false gap of about 1 eV. In later tests with the DFT code on ScAs and WSi₂, whose bands overlap by over 1 eV, it had the right signs, and missed their small coefficients by up to 7 μV/K. In our tests on 16 doped crystals with gaps under 1 eV in r²SCAN, it missed 66 measured coefficients by 20 μV/K in the median, and nine in ten by under 70."}, "notes": ["BoltzTraP2 interpolated the bands from 170 k-points that symmetry leaves distinct, and misses further points near the edges by about 1 meV.", "The undoped values hang on the gap, and the coefficient above all on the assumption that electrons and holes have the same relaxation time.", "Each mass is that of one parabolic band with as many holes and the same conductivity or Seebeck coefficient. Those are of the holes alone, and count the undoped crystal's own among them.", "While one sign of carrier conducts, the coefficient depends on how the relaxation time changes with energy, and not on its length. The second set of values has scattering in proportion to the density of states, which in doped crystals missed measurements by more, nearly always falling short, and sometimes had the wrong sign.", "Doping only moves the Fermi level in the static crystal's bands, which is crude at 10²¹ per cm³. Phonon drag and polarons are left out, and whether the crystal can be so doped or so heated isn't calculated."], "caution": "Some of these results are doubtful; see the notes after them.", "structure": {"cell": {"a": 6.05}, "sites": [["La", "4a", 0, 0, 0], ["P", "4b", 0.5, 0.5, 0.5]], "relaxed_in": "r²SCAN+rVV10", "starting_structure": "a measured one from the Crystallography Open Database"}, "values": {"net_doping_per_cm3": [1e+18, 1e+19, 1e+20, 1e+21], "seebeck_coefficient_microvolt_per_K": {"300 K": [-59, 178, 91, 48], "600 K": [-78, -4, 163, 94], "900 K": [-56, -30, 158, 133]}, "seebeck_coefficient_with_scattering_by_density_of_states_microvolt_per_K": {"300 K": [-90, 104, 39, 2], "600 K": [-101, -67, 66, 14], "900 K": [-95, -87, 12, 31]}, "conductivity_over_relaxation_time_1e18_per_ohm_m_s": {"300 K": [0.51, 0.92, 7.3, 68], "600 K": [2.9, 2.7, 7.4, 66], "900 K": [6.8, 6.6, 8.8, 64]}, "undoped_seebeck_coefficient_microvolt_per_K": {"300 K": -120, "600 K": -85, "900 K": -59}, "undoped_seebeck_coefficient_with_scattering_by_density_of_states_microvolt_per_K": {"300 K": -129, "600 K": -104, "900 K": -95}, "undoped_conductivity_over_relaxation_time_1e18_per_ohm_m_s": {"300 K": 0.54, "600 K": 2.9, "900 K": 6.8}, "undoped_carriers_of_each_sign_per_cm3": {"300 K": 1.9e+18, "600 K": 1.2e+19, "900 K": 3.2e+19}, "fermi_level_below_the_valence_band_top_eV": {"300 K": [-0.03, 0.01, 0.12, 0.39], "600 K": [-0.04, -0.02, 0.1, 0.37], "900 K": [-0.06, -0.04, 0.06, 0.34]}, "conductivity_mass_in_electron_masses": {"300 K": [0.33, 0.33, 0.38, 0.41], "600 K": [0.37, 0.37, 0.39, 0.43], "900 K": [0.4, 0.4, 0.41, 0.44]}, "seebeck_mass_in_electron_masses": {"300 K": [0.53, 0.55, 0.69, 1.6], "600 K": [0.71, 0.72, 0.84, 1.7], "900 K": [0.98, 0.99, 1.1, 1.7]}, "highest_power_factor_over_relaxation_time_1e10_W_per_m_K2_s": {"300 K": 16, "600 K": 58, "900 K": 110}, "doping_at_that_power_factor_per_cm3": {"300 K": 1e+21, "600 K": 1e+21, "900 K": 1e+21}, "seebeck_coefficient_at_that_power_factor_microvolt_per_K": {"300 K": 48, "600 K": 94, "900 K": 133}, "with_a_coefficient_of_at_least_100_microvolt_per_K": {"highest_power_factor_over_relaxation_time_1e10_W_per_m_K2_s": {"300 K": 5.8, "600 K": 52}, "doping_at_that_power_factor_per_cm3": {"300 K": 8e+19, "600 K": 8e+20}, "seebeck_coefficient_at_that_power_factor_microvolt_per_K": {"300 K": 101, "600 K": 100}}, "gap_of_these_bands_eV": 0.07}, "ground_state": {"method": "r²SCAN+rVV10", "program": "dft", "energy_above_hull_meV_per_atom": 0, "magnetic_order": "none"}, "notes_on_the_results": {"notes": ["The bands are r²SCAN's, corrected by a fit to HSE06's own levels at 58 k-points. Near the edges the fit misses a point that is left out of it by about 2 meV, on average.", "The bands have a gap of 0.07 eV, against a gap of 0.05 eV in r²SCAN with spin–orbit coupling. A narrow gap or an overlap can change much with the method, and these results with it. HSE06 places f bands only roughly, so these results would be unreliable if the narrow f bands of La lay near a band edge, which this calculation doesn't tell.", "Within 0.3 eV of their top, the valence bands have maxima at Γ (one valley, shared by 2 bands) and at Γ (one valley, 0.14 eV lower).", "If the real crystal has a gap, even HSE06 may leave it too narrow or closed, since the structure was relaxed without one, which can move the bonds that set it.", "The undoped crystal's own electrons and holes change the coefficient by 10 μV/K or more up to 10¹⁹ per cm³ at 300 K, up to 10²⁰ at 600 K and up to 10²⁰ at 900 K, and the second set's often at heavier doping and lower temperature too. Those values, of which some even have their sign reversed, hang on the gap, and on giving electrons and holes the same relaxation time.", "The highest power factor is sought among the dopings of 10¹⁷ to 10²¹ per cm³ that give the coefficient the carriers' own sign, and leave the Fermi level within 0.5 eV of the gap. At 300, 600 and 900 K it is still rising at one of those limits. At 300 and 600 K its coefficient is under 100 μV/K in size, so the carriers' own conduction of heat would leave a poor thermoelectric.", "The remaining notes are on the crystal's structure and ground state.", "The ground state's bands, in r²SCAN+rVV10, touch or overlap only slightly, and that functional can close a real gap."]}, "run_times": {"this_property": ["r²SCAN single point, 2 runs (2 atoms): 4 s (6×6×6 k-mesh) and 7 s (16×16×16 k-mesh) on 4 vCPUs (AMD EPYC).", "r²SCAN single point with band energies, 3 runs (2 atoms, 9×9×9 k-mesh): from 4 s (bands at 3 k-points) to 6 s (bands at 132 k-points) on 4 vCPUs (AMD EPYC), summing to 15 s.", "r²SCAN+SOC single point with band energies, 6 runs (2 atoms, 1,024 k-points): from 7 s (bands at 23 k-points) to 10 s (bands at 60 k-points) on 4 vCPUs (AMD EPYC), summing to 48 s.", "Gaussian-process model of a hybrid's correction to the bands, 3 runs: 2 s each on 4 vCPUs (AMD EPYC), summing to 6 s.", "HSE06+SOC single point with band energies, 2 runs (2 atoms, 5×5×5 k-mesh, light settings): 21 s (bands at 28 k-points) and 21 s (bands at 20 k-points) on 16 vCPUs (AMD EPYC).", "BoltzTraP2, band interpolation and Boltzmann transport (2 atoms, 4 bands, 170 irreducible k-points): 20 s on 4 vCPUs (AMD EPYC).", "BoltzTraP2, band interpolation and search for valleys (2 atoms, 4 bands, 170 irreducible k-points): 26 s on 4 vCPUs (AMD EPYC).", "Together these used 20 vCPU-minutes."]}}